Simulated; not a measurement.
{"property": "the formation energy and dipole of a step, from a vicinal face", "crystal": "NiSi₂, in the fluorite structure", "terrace": "(111)", "step": "the B step (close-packed, with a triangular microfacet)", "vicinal_face": "(331)", "PBEsol_sizes_ang": {"terraces' width": 7.7, "step's period": 3.81, "step's height": 3.11}, "series": ["The B step (close-packed, with a triangular microfacet) on NiSi₂(111), by the terraces' width", "The B step (close-packed, with a triangular microfacet) between (111) terraces, on the (331) faces of fluorite crystals, by the crystal"], "method": "Plane-wave PAW DFT in VASP 6.6.1, in r²SCAN+rVV10, PBEsol, RPBE and LDA, with the datasets Si and Ni (made for PBE), a cutoff of 400 eV and 0.3 eV of first-order Methfessel–Paxton smearing, from which the energies are extrapolated to none. In rVV10, b is 11.95. PBEsol relaxed the atoms, keeping their symmetry, until no force passed 0.008 eV/Å, with rough real-space projectors and 24 k-points in the whole zone. Each method's energy is a single point on that structure, stretched to the method's own bulk lattice, on 120 k-points in PBEsol and as dense a mesh in the others. Each slab's energy includes a small correction for the truncation of its Ewald sum. The runs have no spin. There is no spin–orbit, zero-point or thermal term. No reconstruction was tried, though some real faces and edges have one.", "definitions": "A vicinal face is a regular staircase of terraces and steps, each one layer high. The step's energy is the face's energy less that of its terraces, for each period or length of step, so it includes the steps' interaction at this spacing. The terraces' part is read from a straight line through the energies of relaxed flat slabs of 3 to 8 layers, whose single points have 841 k-points, at as many Ni atoms for the area projected on the terrace. That fit, and the mean that gives the terrace's work function, weight the thicker slabs more. A layer is the three atomic planes Si–Ni–Si, and the terrace ends in a whole one. The edge can end at different rows of atoms, and 3 such endings are given, from the lowest in PBEsol up. Each is the one that lacks fewest neighbours for its composition, of those in which each of the layer's planes ends in a whole row. Compositions that are off by 1.5 atoms or more in each period weren't tried, nor edges with a singly bonded atom. No edge with partly filled rows or swapped atoms was tried. An edge with more or less Si has an energy that depends on the chemical potentials. It's given midway between the limits that the pure elements set at 0 K, and at each limit, though other compounds may narrow that range. The dipole is the fall in the work function from the flat terrace's, times the face's area for each period of step and the vacuum's permittivity, and is positive with its positive end outward. Each slab was cut from the bulk crystal with a centre of inversion, so that its two faces are alike, and no atom is held. Lengths are in Å, and atoms are listed from the outermost in. Neighbours are those within 2.80 Å as cut. An atom's move and the mean change in its distances to them are from the slab as cut. Its d centre is the mean energy of its filled d states, relative to the Fermi level.", "known_errors": "This method missed our check against 13 measured step energies, some of which are free energies at high temperature. r²SCAN+rVV10's median error was 17% (PBEsol 11%, LDA 14%, RPBE 41%), within our mark of 20%, but only 61% of clearly different pairs came in the right order, where we asked for 80%. Its eight values on Cu, Ag, Pt and Pb were all within 20%, and two on TiN(100) within 31%. On Nb(110) it was five times the measured value, whose surface probably held oxygen. Its dipoles were 28% under the measured one on Cu(111), and 76% under on Pt(111). In PBEsol tests, steps' energies on Cu(111), Cu(100), Ru(0001), Mo(110) and Ir(111) stayed within ±1.5% in slabs 16 to 24 Å thick. Al's were up to 17% higher at 18 Å than at 24 Å with a denser k-mesh and wider smearing, and their dipoles were up to 3.5 times as large, or of the other sign. From 24 to 36 Å, four of Al's then stayed within ±3%, though their dipoles still moved by 10 to 28%. One on Ir(110) varied by ±9% from 18 to 30 Å, one on Pb(100) by ±10% from 18 to 24 Å, and one on Pb(111) by ±13% from 18 to 36 Å. On wide terraces of Cu and Ag, a k-mesh 1.7 times as dense each way moved them by 1 to 3%. Relaxing in each method moved those on Cu, Ru, Mo and TiN(100) by at most 0.5%. None of 13 steps found a lower structure when shaken in a cell twice as long.", "endings": [{"ending": "the first, in which the atom with fewest neighbours is Ni, with 6, and each period has no excess of either element", "step_energy_meV_per_period": {"r²SCAN+rVV10": 416, "PBEsol": 424, "RPBE": 324, "LDA": 444}, "step_energy_meV_per_ang": {"r²SCAN+rVV10": 109.5, "PBEsol": 111.2, "RPBE": 83.7, "LDA": 117.1}, "agreement": "The methods agree on its sign, and their range is 30% of their mean.", "changes_in_PBEsol's_energy_per_period_in_numerical_checks": {"a slab about 13 Å thick in place of 18": "-15 meV (3%)", "a k-mesh about 1.25 times as coarse each way": "-2 meV (0%)", "the two flat slabs of the nearest thicknesses in place of the line through all": "-15 meV (4%)"}, "trial_with_spin": "In r²SCAN+rVV10, on the relaxation's k-mesh and begun with 1 μB on each transition-metal atom, the thinner slab kept no moment over 0.05 μB.", "vicinal_face's_surface_energy_J_per_m2": {"r²SCAN+rVV10": 1.469, "PBEsol": 1.351, "RPBE": 0.988, "LDA": 1.416}, "vicinal_face's_work_function_eV": {"r²SCAN+rVV10": 4.82, "PBEsol": 4.73, "RPBE": 4.59, "LDA": 4.88}, "step_dipole_debye_per_period": {"r²SCAN+rVV10": -0.125, "PBEsol": -0.138, "RPBE": -0.094, "LDA": -0.154}, "change_in_PBEsol's_dipole_on_the_thinner_slab": "-0.020 debye (14%)", "in_PBEsol": {"missing_neighbours_per_period_beyond_the_terraces'": 1.33, "fall_in_the_step's_energy_by_relaxation_meV_per_period": 132, "slab": {"face": "(331)", "atoms": {"Si": 26, "Ni": 13}, "thickness_in_the_terrace's_layers": 5.6, "cell_ang": [[3.813, 0.0, 0.0], [1.906, 8.309, 0.0], [0.0, 0.0, 27.5]], "upper_face's_atoms_that_lack_neighbours": ["Si at 1.91 0.61 21.37; 6 neighbours; moved by +0.00 +0.17 -0.11; bonds -1.7%", "Ni at 3.81 1.88 21.05; 6 neighbours; moved by +0.00 +0.13 -0.12; bonds -1.6%; d centre -2.91 eV", "Si at 1.91 3.20 20.84; 7 neighbours; moved by +0.00 +0.14 -0.03; bonds -1.0%", "Si at 1.91 5.63 20.30; 7 neighbours; moved by +0.00 -0.05 +0.05; bonds -0.2%", "Ni at 3.81 6.99 19.98; 7 neighbours; moved by +0.00 +0.00 +0.05; bonds +0.2%; d centre -3.17 eV"]}}}, {"ending": "the second, in which the atom with fewest neighbours is Ni, with 4, and each period has 1 fewer Si atom than the crystal and its terraces would have", "step_energy_meV_per_period": {"r²SCAN+rVV10": 743, "PBEsol": 852, "RPBE": 497, "LDA": 914}, "step_energy_meV_per_ang": {"r²SCAN+rVV10": 195.4, "PBEsol": 223.6, "RPBE": 128.2, "LDA": 241.1}, "agreement": "The methods agree on its sign, and their range is 56% of their mean.", "step_energy_at_the_Ni-rich_limit_meV_per_period": {"r²SCAN+rVV10": 471, "PBEsol": 514, "RPBE": 262, "LDA": 569}, "step_energy_at_the_Si-rich_limit_meV_per_period": {"r²SCAN+rVV10": 1014, "PBEsol": 1190, "RPBE": 731, "LDA": 1259}, "changes_in_PBEsol's_energy_per_period_in_numerical_checks": {"a slab about 13 Å thick in place of 18": "-31 meV (4%)", "a k-mesh about 1.25 times as coarse each way": "-1 meV (0%)", "the two flat slabs of the nearest thicknesses in place of the line through all": "-23 meV (3%)"}, "trial_with_spin": "In r²SCAN+rVV10, on the relaxation's k-mesh and begun with 1 μB on each transition-metal atom, the thinner slab kept no moment over 0.05 μB.", "vicinal_face's_surface_energy_J_per_m2": {"r²SCAN+rVV10": 1.635, "PBEsol": 1.568, "RPBE": 1.072, "LDA": 1.656}, "vicinal_face's_work_function_eV": {"r²SCAN+rVV10": 4.79, "PBEsol": 4.72, "RPBE": 4.52, "LDA": 4.92}, "step_dipole_debye_per_period": {"r²SCAN+rVV10": -0.095, "PBEsol": -0.128, "RPBE": -0.032, "LDA": -0.182}, "change_in_PBEsol's_dipole_on_the_thinner_slab": "-0.007 debye (6%)", "in_PBEsol": {"missing_neighbours_per_period_beyond_the_terraces'": 3.33, "fall_in_the_step's_energy_by_relaxation_meV_per_period": 317, "slab": {"face": "(331)", "atoms": {"Si": 26, "Ni": 14}, "thickness_in_the_terrace's_layers": 6.0, "cell_ang": [[3.813, 0.0, 0.0], [1.906, 8.309, 0.0], [0.0, 0.0, 28.1]], "upper_face's_atoms_that_lack_neighbours": ["Ni at 0.95 3.44 21.90; 4 neighbours; moved by +0.00 +0.16 -0.19; bonds -3.3%; d centre -2.09 eV", "Si at 2.86 4.71 21.80; 6 neighbours; moved by +0.00 +0.11 +0.02; bonds -0.5%", "Si at 2.86 7.10 21.22; 7 neighbours; moved by +0.00 -0.11 +0.05; bonds -0.4%", "Ni at 2.86 0.11 20.83; 6 neighbours; moved by +0.00 -0.11 -0.03; bonds -0.9%; d centre -2.74 eV", "Si at 0.95 1.49 20.67; 8 neighbours; moved by +0.00 -0.04 +0.13; bonds +1.5%"]}}}, {"ending": "the third, in which the atom with fewest neighbours is Si, with 4, and each period has 1 more Si atom than the crystal and its terraces would have", "step_energy_meV_per_period": {"r²SCAN+rVV10": 1010, "PBEsol": 982, "RPBE": 862, "LDA": 1016}, "step_energy_meV_per_ang": {"r²SCAN+rVV10": 265.6, "PBEsol": 257.6, "RPBE": 222.5, "LDA": 267.9}, "agreement": "The methods agree on its sign, and their range is 16% of their mean.", "step_energy_at_the_Ni-rich_limit_meV_per_period": {"r²SCAN+rVV10": 1281, "PBEsol": 1320, "RPBE": 1096, "LDA": 1361}, "step_energy_at_the_Si-rich_limit_meV_per_period": {"r²SCAN+rVV10": 738, "PBEsol": 644, "RPBE": 627, "LDA": 671}, "changes_in_PBEsol's_energy_per_period_in_numerical_checks": {"a slab about 13 Å thick in place of 18": "+27 meV (3%)", "a k-mesh about 1.25 times as coarse each way": "+1 meV (0%)", "the two flat slabs of the nearest thicknesses in place of the line through all": "-15 meV (2%)"}, "trial_with_spin": "In r²SCAN+rVV10, on the relaxation's k-mesh and begun with 1 μB on each transition-metal atom, the thinner slab kept no moment over 0.05 μB.", "vicinal_face's_surface_energy_J_per_m2": {"r²SCAN+rVV10": 1.771, "PBEsol": 1.633, "RPBE": 1.251, "LDA": 1.708}, "vicinal_face's_work_function_eV": {"r²SCAN+rVV10": 5.06, "PBEsol": 4.93, "RPBE": 4.79, "LDA": 5.08}, "step_dipole_debye_per_period": {"r²SCAN+rVV10": -0.325, "PBEsol": -0.305, "RPBE": -0.264, "LDA": -0.316}, "change_in_PBEsol's_dipole_on_the_thinner_slab": "-0.034 debye (11%)", "in_PBEsol": {"missing_neighbours_per_period_beyond_the_terraces'": 3.33, "fall_in_the_step's_energy_by_relaxation_meV_per_period": 260, "slab": {"face": "(331)", "atoms": {"Si": 28, "Ni": 13}, "thickness_in_the_terrace's_layers": 5.6, "cell_ang": [[3.813, 0.0, 0.0], [1.906, 8.309, 0.0], [0.0, 0.0, 28.7]], "upper_face's_atoms_that_lack_neighbours": ["Si at 3.81 6.27 22.70; 4 neighbours; moved by +0.00 +0.15 +0.00; bonds -4.3%", "Si at 1.91 0.34 22.07; 7 neighbours; moved by +0.00 -0.09 -0.01; bonds -0.7%", "Ni at 3.81 1.67 21.69; 6 neighbours; moved by +0.00 -0.08 -0.08; bonds -1.0%; d centre -2.76 eV", "Si at 1.91 3.01 21.52; 7 neighbours; moved by +0.00 -0.05 +0.06; bonds -0.2%", "Si at 1.91 5.54 21.15; 9 neighbours; moved by +0.00 -0.14 +0.30; bonds +2.4%"]}}}], "terrace's_surface_energy_J_per_m2": {"r²SCAN+rVV10": 1.356, "PBEsol": 1.226, "RPBE": 0.894, "LDA": 1.282}, "terrace's_work_function_eV": {"r²SCAN+rVV10": 4.68, "PBEsol": 4.57, "RPBE": 4.48, "LDA": 4.7}, "crystal's_formation_energy_eV_per_formula_unit": {"r²SCAN+rVV10": -1.09, "PBEsol": -1.35, "RPBE": -0.94, "LDA": -1.38}, "bulk_lattices_ang": {"r²SCAN+rVV10": {"a": 5.376}, "PBEsol": {"a": 5.392}, "RPBE": {"a": 5.476}, "LDA": {"a": 5.363}}, "run_times": ["r²SCAN+rVV10 fit of a bulk lattice, in VASP, 3 runs (1 to 3 atoms): 257 to 470 s each on 16 vCPUs (AMD EPYC).", "PBEsol fit of a bulk lattice, in VASP, 3 runs (1 to 3 atoms): 43 to 123 s each on 16 vCPUs (AMD EPYC).", "RPBE fit of a bulk lattice, in VASP, 3 runs (1 to 3 atoms): 58 to 82 s each on 16 vCPUs (AMD EPYC, Intel Xeon).", "LDA fit of a bulk lattice, in VASP, 3 runs (1 to 3 atoms): 60 to 122 s each on 16 vCPUs (AMD EPYC, Intel Xeon).", "PBEsol relaxation of a slab, in VASP, 3 runs (39 to 41 atoms): 395 to 669 s each on 32 vCPUs (AMD EPYC).", "r²SCAN+rVV10 single point of a slab, in VASP, 3 runs (39 to 41 atoms): 1,472 to 1,912 s each on 32 vCPUs (AMD EPYC, Intel Xeon).", "PBEsol relaxation of a slab, in VASP, 9 runs (9 to 30 atoms): 129 to 947 s each on 16 vCPUs (AMD EPYC).", "r²SCAN+rVV10 single point of a slab, in VASP, 10 runs (9 to 30 atoms): 321 to 1,868 s each on 16 vCPUs (AMD EPYC, Intel Xeon).", "PBEsol single point of a slab, in VASP, 6 runs (39 to 41 atoms): 312 to 831 s each on 32 vCPUs (AMD EPYC).", "PBEsol single point of a slab, in VASP, 9 runs (9 to 30 atoms): 83 to 821 s each on 16 vCPUs (AMD EPYC, Intel Xeon).", "RPBE single point of a slab, in VASP, 3 runs (39 to 41 atoms): 510 to 739 s each on 32 vCPUs (AMD EPYC).", "RPBE single point of a slab, in VASP, 6 runs (9 to 24 atoms): 113 to 579 s each on 16 vCPUs (AMD EPYC, Intel Xeon).", "LDA single point of a slab, in VASP, 3 runs (39 to 41 atoms): 575 to 618 s each on 32 vCPUs (AMD EPYC, Intel Xeon).", "LDA single point of a slab, in VASP, 6 runs (9 to 24 atoms): 104 to 566 s each on 16 vCPUs (AMD EPYC)."]}